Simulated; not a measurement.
{"formula": "CaNiRhO4", "space_group": "C2/c", "property": "Bader charges", "method": {"name": "r²SCAN+U (U = 2.4 eV on Ni), with Bader's analysis of the density", "program": "our DFT code", "known_error": "In our tests on over 100 crystals, our DFT code's and VASP's mean charges of an element differed by 0.01 e in the median, and by about 0.3 e at most, in perchlorates, where our DFT code's match a calculation with all the electrons."}, "notes": ["Sites are numbered by element in the order of the structure's list, and are given only where an element's atoms differ by 0.05 e or more.", "A Bader charge is not an oxidation state: in a salt it's usually smaller, and in an alloy it also counts how the atoms share the space.", "Our own script averages the atoms' charges, and gives any maximum of the density on a bond between two like atoms of a non-metal or metalloid to those atoms.", "Electrons between the atoms, as in an electride, count as an atom's unless the density has a maximum there.", "The remaining notes are on the crystal's structure and ground state.", "r²SCAN+U can choose the wrong magnetic order, or give one to a crystal that really has none.", "With a U, an order of the d orbitals can distort a crystal far more than it really does."], "caution": "The crystal's structure or ground state is in some doubt; see the notes after the results.", "values": {"mean_charges_e": {"Ca": 1.59, "Ni": 1.3, "Rh": 1.54, "O": -1.11}, "charges_of_unlike_sites_e": {"O1": -1.06, "O2": -1.16}, "mean_basin_volumes_Å3": {"Ca": 11.5, "Ni": 9.3, "Rh": 11.4, "O": 12.0}}, "structure": {"cell": {"a": 7.203, "b": 9.459, "c": 5.817, "beta": 125.73}, "sites": [["Ca", "4e", 0, 0.3895, 0.25], ["Ni", "4a", 0, 0, 0], ["Rh", "4c", 0.25, 0.25, 0], ["O", "8f", 0.0517, 0.2293, 0.5673], ["O", "8f", 0.2398, 0.0405, 0.929]], "relaxed_in": "r²SCAN+U (U = 2.4 eV on Ni)", "starting_structure": "a calculated one from the Alexandria database"}, "ground_state": {"method": "r²SCAN+U", "program": "our DFT code", "energy_above_hull_meV_per_atom": 81, "magnetic_order": "ferrimagnetic"}, "notes_on_the_results": {"notes": ["The remaining notes are on the crystal's structure and ground state.", "The crystal's relaxation began in space group Imma with 14 atoms in the primitive cell, and didn't keep that symmetry.", "The gap depends on the magnetic order: on the k-points of the final runs in r²SCAN+U, an order with opposed spins at +6.5 meV per Ni has a gap of about 0.3 eV, where the given order has none.", "The crystal comes out as a metal with its U, which suits insulators: a U favours moments, and an order of charges or orbitals that would open a gap can be missed.", "The ground state leaves out spin–orbit coupling, which is strong on Rh, and can change or remove the moments, and with them the order and any gap."]}, "run_times": {"this_property": ["Our DFT code, r²SCAN+U single point with Bader charges (28 atoms, 294 k-points, spin-polarised): 2.5 min on 16 vCPUs (AMD EPYC)."]}}